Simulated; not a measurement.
{"formula": "La4YTe5", "space_group": "I4/m", "property": "relaxed structure and formation energy", "method": {"name": "r²SCAN+rVV10", "program": "dft"}, "notes": ["A learned potential took the relaxation's first steps, and DFT finished it. No distortion of lower symmetry was looked for, except any that an order of spins or orbitals brings, so the crystal may be unstable against one.", "The values with spin–orbit coupling rest on a further run, with no atom moved. All the others leave it out.", "The hull is built from a list of measured and predicted phases of these elements, in the same method. Most of those were relaxed by a learned potential and then loosely by DFT, which in a few left the potential's cell as it was.", "In our tests the cohesive energies of 22 transition metals missed by 0.4 eV per atom on average, and a compound carries its elements' errors in proportion.", "The states at the Fermi level are averaged over about 0.1 eV.", "A label such as Te1 counts that element's sites, in the structure's order.", "The formation energy is relative to double hcp La, hcp Y (ferromagnetic in r²SCAN+rVV10, unlike the real metal; the moments lower that metal by about 40 meV per Y atom) and trigonal Te.", "Our list of phases has no other structure of this formula, so none was compared."], "values": {"formation_energy_eV_per_atom": -1.776, "energy_above_hull_meV_per_atom": 13, "cohesive_energy_eV_per_atom": 5.15, "band_gap_eV": 0.0, "states_at_fermi_level_per_eV_per_atom": 0.68, "unenhanced_sommerfeld_coefficient_mJ_per_K2_per_mol_of_atoms": 1.61, "density_g_per_cm3": 6.51, "volume_Å3_per_atom": 32.74, "magnetic_order": "none", "formation_energy_with_spin_orbit_eV_per_atom": -1.769, "band_gap_with_spin_orbit_eV": 0.0, "states_at_fermi_level_with_spin_orbit_per_eV_per_atom": 0.68, "dimensions_of_bonding": 3, "is_polar": false, "nearest_neighbours_Å": {"Y–Te": 3.08, "La–Te": 3.21}, "neighbours": {"La": "6 Te at 3.21 to 3.24 Å [LaTe₆ octahedron, angles 85 to 95°]", "Y": "6 Te (4 at 3.08 and 2 at 3.20 Å) [YTe₆ octahedron]", "Te1": "2 Y at 3.20 Å and 4 La at 3.23 Å", "Te2": "1 Y at 3.08 Å and 5 La (2 at 3.21, 2 at 3.22 and 1 at 3.24 Å)"}, "lowest_mixture_of_other_formulas": [{"formula": "LaTe", "space_group": "Fm-3m", "share_of_atoms": 0.8, "formation_energy_eV_per_atom": -1.842, "structure_is_from": "the Materials Project"}, {"formula": "YTe", "space_group": "P6_3/mmc", "share_of_atoms": 0.2, "formation_energy_eV_per_atom": -1.578, "structure_is_by_analogy": true}], "energy_above_that_mixture_meV_per_atom": 13}, "structure": {"cell": {"a": 10.11, "c": 6.406}, "sites": [["La", "8h", 0.195, 0.4057, 0], ["Y", "2a", 0, 0, 0], ["Te", "2b", 0, 0, 0.5], ["Te", "8h", 0.1006, 0.712, 0]], "relaxed_in": "r²SCAN+rVV10", "before_relaxation": {"source": "a calculated one from the Alexandria database", "space_group": "I4/m", "cell": {"a": 10.138, "c": 6.433}, "sites": [["La", "8h", 0.1958, 0.4047, 0], ["Y", "2a", 0, 0, 0], ["Te", "2b", 0, 0, 0.5], ["Te", "8h", 0.1002, 0.7107, 0]]}}, "notes_on_the_results": {"notes": ["Through its 6 Te, La shares edges with 9 La and 3 Y, and corners with 5 La (La–Te–La 173 to 180°) and 1 Y. Through its 6 Te, Y shares edges with 12 La, and corners with 4 La and 2 Y (Y–Te–Y 180°).", "The YTe in the mixture lies 35 meV per atom below a measured form, which is in space group Fm-3m (COD 9008769).", "The relaxed crystal is itself among the listed phases, one from Alexandria.", "No lower state came from starting with parallel or opposed spins."], "on_the_method": {"known_error": "On compounds with a large volume per atom in our tests, it missed measured formation enthalpies by 0.06 eV per atom and volumes by 1.7% on average. Its competing phases and elements may have used any of our builds. Put on one zero, their energies agreed within 0.13 meV per atom in nine of ten, but about one magnetic run in fifty ended in another state."}}, "run_times": {"relaxation_and_ground_state": ["The learned potential PET-MAD, first guess at the structure, which DFT may not use (10 atoms): 11 s on 4 vCPUs (AMD EPYC).", "r²SCAN+rVV10 single point, 2 runs (10 atoms): 9 s (96 k-points, light settings) and 21 s (32 k-points, spin-polarised) on 4 vCPUs (AMD EPYC).", "r²SCAN+rVV10 single point, 9 runs: from 7 s (10 atoms, 96 k-points, spin-polarised, light settings) to 23 s (20 atoms, 48 k-points, spin-polarised, light settings) on 16 vCPUs, summing to 1.9 min.", "r²SCAN+rVV10 relaxation (10 atoms, 160 k-points, 4 steps): 15 s on 16 vCPUs (AMD EPYC).", "r²SCAN+rVV10 single point with band energies (10 atoms, 160 k-points, bands at 107 k-points): 18 s on 16 vCPUs (AMD EPYC).", "r²SCAN+rVV10 single point with density of states (10 atoms, 81 k-points, 648-point k-mesh for the density of states): 14 s on 16 vCPUs (AMD EPYC).", "r²SCAN+rVV10+SOC single point with density of states (10 atoms, 81 k-points, 648-point k-mesh for the density of states): 40 s on 16 vCPUs (AMD EPYC).", "Together these used 57 vCPU-minutes."]}}